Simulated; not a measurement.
{"property": "how strain changes a point defect's energies", "host": "rock-salt TiN", "formula": "TiN", "defect": "S on a site of N", "symbol": "S_N", "method": "Plane-wave PAW DFT, in a supercell of 128 sites with 6×6×6 k-points, Methfessel–Paxton smearing of 0.2 eV and the defect's own symmetry, at 0 K and without vibrations, dispersion or spin–orbit coupling. It started on that site and was rattled and relaxed, and no other site was searched. PBEsol relaxed the atoms to 0.005 eV/Å without strain, and to 0.01 at each strain of the series. r²SCAN and RPBE each moved the atoms again, without strain. Each method has its own lattice and elastic constants, and its cutoff's middle is 510 eV in PBEsol, 570 eV in r²SCAN and 510 eV in RPBE. Each relaxed cell was searched for lower electronic states of that symmetry. A strained one starts from the unstrained structure and magnetic order, so another form may come lower under strain. Dipoles come from the stress less the perfect supercell's, averaged over the defect's own symmetry.", "known_error": "On about 4×4×4 k-points the main method (PBEsol, or RPBE in Fe, Co and Ni) missed 63 measured volumes of solutes and vacancies in elemental metals by just over 25% of their mean size on average, with every clear sign right, which narrowly fails a mark that was set beforehand. It was worst in iron and for both vacancies that were checked, whose contractions came out about twice the measured ones. No compound was checked. The series' departures from straight lines depend on the k-mesh, and are unsure.", "definitions": "Strain and stress are positive in tension. The conventional cell's a lies along x and its b in the plane of x and y, and tensors are listed as xx, yy, zz, yz, xz and xy. The elastic dipole is minus the formation energy's slope in the strain, with the atoms' chemical potentials fixed. The relaxation volume is that energy's slope in the pressure, where 1 Å³ is 6.24 meV/GPa. It's the crystal's change of volume at a fixed number of sites. An atom's listed neighbours are only its nearest, and may leave out bonds that are over about a tenth longer. Under biaxial strain the crystal is a film on the named plane with a free face, and under uniaxial stress a bar along the named direction with free sides, both by linear elasticity.", "notes": [], "host_crystal": {"space_group": "Fm-3m", "a_b_c_Å": {"PBEsol": [4.204, 4.204, 4.204], "r²SCAN": [4.232, 4.232, 4.232], "RPBE": [4.274, 4.274, 4.274]}, "volume_per_atom_Å3": {"PBEsol": 9.29, "r²SCAN": 9.47, "RPBE": 9.76}, "bulk_modulus_GPa": {"PBEsol": 301, "r²SCAN": 296, "RPBE": 262}, "elastic_constants_in_PBEsol_GPa": {"C11": 644, "C12": 129, "C44": 173}}, "structure_in_PBEsol": {"point_group_within_0.04_Å": "m-3m", "in_words": "One S has 6 Ti at 2.29 Å, and lies on a site of N, which in the perfect crystal has 6 neighbours at a mean 2.10 Å.", "nearest_atoms_Å": ["S 0.00 0.00 0.00", "Ti -2.29 0.00 0.00", "Ti 0.00 0.00 -2.29", "Ti 0.00 2.29 0.00", "Ti 0.00 -2.29 0.00", "Ti 0.00 0.00 2.29", "Ti 2.29 0.00 0.00"]}, "Bader_charges_and_volumes_in_PBEsol": "S -1.24 e and 15.4 Å³; the perfect host's N -1.73 e and 10.8 Å³; the perfect host's Ti +1.73 e and 7.8 Å³", "elastic_dipole_eV": {"PBEsol": [19.8, 19.8, 19.8, 0.0, 0.0, 0.0], "r²SCAN": [20.7, 20.7, 20.7, 0.0, 0.0, 0.0], "RPBE": [19.1, 19.1, 19.1, 0.0, 0.0, 0.0]}, "relaxation_volume_Å3": {"PBEsol": 10.6, "r²SCAN": 11.2, "RPBE": 11.7}, "slopes_of_the_formation_energy": {"meV_per_%_of_biaxial_strain": {"(0 0 1)": {"PBEsol": -317, "r²SCAN": -323, "RPBE": -295}}, "meV_per_%_of_strain_under_uniaxial_stress": {"[1 0 0]": {"PBEsol": -132, "r²SCAN": -132, "RPBE": -120}}}, "agreement_of_the_methods": "Each of the defect's volumes and slopes has 3 methods. Of the 3 that aren't close to zero, they agree on every sign, and their range is a median 9% of the largest size.", "series_in_PBEsol": {"hydrostatic_pressure": {"volume_change_%": [-1.5, 0.0, 1.5], "pressure_GPa": [4.67, 0.0, -4.36], "defect": {"change_in_formation_energy_meV": [301, 0, -294], "mean_distance_from_S_to_its_6_nearest_Ti_Å": [2.279, 2.293, 2.308]}}, "biaxial_strain_on_(0 0 1)": {"strain_%": [-2.0, -1.0, 0.0, 1.0, 2.0], "stress_GPa": [-16.43, -7.69, 0.0, 6.76, 12.67], "volume_change_per_unit_strain": 1.6, "defect": {"change_in_formation_energy_meV": [686, 330, 0, -305, -589], "mean_distance_from_S_to_its_6_nearest_Ti_Å": [2.263, 2.278, 2.293, 2.309, 2.325]}}, "uniaxial_stress_along_[1 0 0]": {"strain_%": [-1.0, 0.0, 1.0], "stress_GPa": [-6.35, 0.0, 5.67], "volume_change_per_unit_strain": 0.67, "defect": {"change_in_formation_energy_meV": [139, 0, -125], "mean_distance_from_S_to_its_6_nearest_Ti_Å": [2.287, 2.293, 2.3]}}}, "run_times": ["PBEsol relaxation, in the DFT code (128 atoms): 63 s on 32 vCPUs (Intel Xeon).", "PBEsol relaxation and search for lower states of the perfect supercell, in the DFT code (128 atoms): 64 s on 32 vCPUs (AMD EPYC).", "PBEsol relaxation and search for lower states, in the DFT code (128 atoms): 239 s on 32 vCPUs (AMD EPYC).", "PBEsol relaxations and searches for lower states under strain of the perfect supercell, in the DFT code, 3 runs (128 atoms): 137 to 483 s each on 32 vCPUs (AMD EPYC).", "PBEsol relaxations and searches for lower states under strain, in the DFT code, 3 runs (128 atoms): 560 to 1,993 s each on 32 vCPUs (AMD EPYC, Intel Xeon).", "r²SCAN relaxation and search for lower states of the perfect supercell, in the DFT code (128 atoms): 95 s on 32 vCPUs (AMD EPYC).", "r²SCAN relaxation and search for lower states, in the DFT code (128 atoms): 926 s on 32 vCPUs (Intel Xeon).", "RPBE relaxation and search for lower states of the perfect supercell, in the DFT code (128 atoms): 60 s on 32 vCPUs (AMD EPYC).", "RPBE relaxation and search for lower states, in the DFT code (128 atoms): 884 s on 32 vCPUs (Intel Xeon)."]}